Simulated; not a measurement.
{"material": "amorphous Si₂Ta₂O₉ on GaAs", "family": "amorphous insulators on silicon, germanium and other cubic channels", "design": {"channel": "GaAs", "host": "Si", "guest": "Ta", "share": 0.5, "nitrogen": 0}, "what": "one periodic stack of amorphous Si₂Ta₂O₉ and GaAs(001), with two interfaces", "formula": "Ga48Ta20As40O102Si20", "method": "A stack is periodic, with two abrupt interfaces on GaAs(001), and has no native oxide, interlayer, hydrogen or fixed charge. Both of the channel's faces end in Ga. The insulator has just enough extra anions to take the electrons of the faces' cut bonds. The insulator was melted and quenched between the faces by the learned potential PET-MAD, with every mass set to 25 u, under restraints that keep the channel whole, its back bonds free of anions, the anions apart and the film unpolarised. Then r²SCAN relaxed it for up to about eight steps at one k-point, with the channel's inner planes held, and lined up the two sides by the potentials at their atoms. The insulator's edges are medians over 6 cells of the glass alone, which PET-MAD quenched and r²SCAN relaxed. They are from PBE0 with 1/ε∞ of exact exchange, in one snapshot of PET-MAD's zero-point and 300 K vibrations. The channel's edges are HSE06's at r²SCAN's lattice, with the valence edge raised as spin–orbit coupling raises r²SCAN's. The code is our DFT code, but for the channel's lattice and spin–orbit shift and the glass's ε∞, which are VASP's.", "check_against_measurements": {"summary": "This method failed its check, against internal photoemission from one group on 12 channels and photoemission from seven groups on silicon. Between channels, a change in the insulator's conduction edge over the channel's valence edge was 0.68 eV off (root mean square), where 0.5 was allowed and predicting no change gives 0.70. A change of insulator was 0.69 eV off for electrons, against 0.64, and 0.87 for holes, against 0.92. Without silica, both were about twice as far off as predicting no change. Against internal photoemission, the conduction edges of insulators other than silica lay 0.5 eV too low on silicon, on average, and 0.5 eV too high on germanium. Barriers for holes were 0.7 eV too high on average, and Al₂O₃'s and HfO₂'s on silicon 0.9 to 2.3 eV too high. Nine of the alloy channels weren't compared, SiGe among them. The channel's gap, which the barrier for electrons subtracts, is unchecked, as are the density, the permittivity and the bonds.", "properties": {}}, "caveats": ["The potential feels no long-range field, and it sets where the ions near the interface end up, and so the interface's dipole. Melting eight pairs again in r²SCAN moved their mean barriers by up to 0.7 eV, and the standard errors leave that out.", "A stack has a gap if r²SCAN gives it over 0.3 eV at its one k-point. The others are averaged in, and the mean is unsound if they are the majority.", "By our own rule, a cell is partly crystallised if its cations' strongest Bragg peak is over half a perfect crystal's. Glassy ones have 0.15 to 0.4 of it, and some lie between.", "The hybrid's gaps of these glasses can miss those of real films by about 2 eV either way. Silica's is 9.9 eV against a measured 8.9 (Afanas'ev and Stesmans, 2000)."], "this_stack": {"electron_barrier_ev": 1.872, "hole_barrier_ev": 3.651, "r2scan_gap_at_one_k_point_ev": 1.627}, "mean_of_all_stacks": {"electron_barrier_ev": 1.597, "hole_barrier_ev": 3.928, "percent_with_a_gap": 100.0}, "partly_crystallised": false, "strongest_bragg_peak_of_the_cations": 0.2, "mean_atom_of_the_channel_faces": {"bonds_to_insulator_anions": 1.938, "bonds_to_insulator_cations": 0.062, "bonds_along_the_face": 0.0, "share_with_under_four_bonds": 0.062}, "largest_force_left_ev_angstrom": 0.329, "quench_ps": 13.8, "structure_from_learned_potential": {"lattice_angstrom": [[11.336, 0.0, 0.0], [0.0, 11.336, 0.0], [0.0, 0.0, 32.935]], "sites_fractional": [["Ga", 0.0139, 0.9968, 0.4219], ["Ga", 0.2187, 0.2145, 0.4275], ["Ga", 0.9664, 0.4968, 0.4376], ["Ga", 0.2663, 0.7723, 0.4225], ["Ga", 0.4743, 0.9603, 0.4355], ["Ga", 0.7835, 0.2752, 0.4277], ["Ga", 0.5076, 0.5064, 0.4241], ["Ga", 0.7011, 0.7037, 0.4179], ["As", 0.1187, 0.381, 0.3935], ["As", 0.3814, 0.1208, 0.3902], ["As", 0.1313, 0.8765, 0.3787], ["As", 0.3752, 0.6276, 0.3843], ["As", 0.6301, 0.3703, 0.3861], ["As", 0.8791, 0.1253, 0.3866], ["As", 0.6191, 0.8779, 0.3884], ["As", 0.8758, 0.6244, 0.3866], ["Ga", 0.0035, 0.2544, 0.3451], ["Ga", 0.2583, 0.0071, 0.3423], ["Ga", 0.9991, 0.7503, 0.3424], ["Ga", 0.2474, 0.4973, 0.3457], ["Ga", 0.5, 0.2492, 0.3449], ["Ga", 0.7507, 0.0018, 0.3446], ["Ga", 0.4989, 0.7513, 0.3427], ["Ga", 0.7498, 0.4974, 0.3432], ["As", 0.125, 0.125, 0.3012], ["As", 0.375, 0.375, 0.3012], ["As", 0.125, 0.625, 0.3012], ["As", 0.375, 0.875, 0.3012], ["As", 0.625, 0.125, 0.3012], ["As", 0.875, 0.375, 0.3012], ["As", 0.625, 0.625, 0.3012], ["As", 0.875, 0.875, 0.3012], ["Ga", 0.0, 0.0, 0.2582], ["Ga", 0.25, 0.25, 0.2582], ["Ga", 0.0, 0.5, 0.2582], ["Ga", 0.25, 0.75, 0.2582], ["Ga", 0.5, 0.0, 0.2582], ["Ga", 0.75, 0.25, 0.2582], ["Ga", 0.5, 0.5, 0.2582], ["Ga", 0.75, 0.75, 0.2582], ["As", 0.125, 0.375, 0.2151], ["As", 0.375, 0.125, 0.2151], ["As", 0.125, 0.875, 0.2151], ["As", 0.375, 0.625, 0.2151], ["As", 0.625, 0.375, 0.2151], ["As", 0.875, 0.125, 0.2151], ["As", 0.625, 0.875, 0.2151], ["As", 0.875, 0.625, 0.2151], ["Ga", 0.0, 0.25, 0.1721], ["Ga", 0.25, 0.0, 0.1721], ["Ga", 0.0, 0.75, 0.1721], ["Ga", 0.25, 0.5, 0.1721], ["Ga", 0.5, 0.25, 0.1721], ["Ga", 0.75, 0.0, 0.1721], ["Ga", 0.5, 0.75, 0.1721], ["Ga", 0.75, 0.5, 0.1721], ["As", 0.125, 0.125, 0.1291], ["As", 0.375, 0.375, 0.1291], ["As", 0.125, 0.625, 0.1291], ["As", 0.375, 0.875, 0.1291], ["As", 0.625, 0.125, 0.1291], ["As", 0.875, 0.375, 0.1291], ["As", 0.625, 0.625, 0.1291], ["As", 0.875, 0.875, 0.1291], ["Ga", 0.9937, 0.0023, 0.085], ["Ga", 0.2482, 0.2513, 0.0862], ["Ga", 0.9941, 0.5042, 0.0863], ["Ga", 0.2443, 0.7591, 0.0852], ["Ga", 0.4976, 0.0044, 0.084], ["Ga", 0.7448, 0.2582, 0.0845], ["Ga", 0.4973, 0.504, 0.0862], ["Ga", 0.7481, 0.7583, 0.0846], ["As", 0.1262, 0.3842, 0.0455], ["As", 0.3716, 0.1338, 0.0408], ["As", 0.1112, 0.8747, 0.0409], ["As", 0.3781, 0.6359, 0.0448], ["As", 0.6158, 0.3853, 0.0388], ["As", 0.8733, 0.1387, 0.0418], ["As", 0.6235, 0.8834, 0.0393], ["As", 0.8749, 0.6325, 0.0431], ["Ga", 0.0193, 0.2506, 0.0013], ["Ga", 0.2308, 0.0131, 0.0017], ["Ga", 0.0255, 0.714, 0.994], ["Ga", 0.2419, 0.5222, 0.0037], ["Ga", 0.4534, 0.2992, 0.9975], ["Ga", 0.7339, 0.0323, 0.999], ["Ga", 0.5207, 0.7298, 0.9987], ["Ga", 0.7282, 0.5344, 0.0003], ["O", 0.5974, 0.4803, 0.8122], ["O", 0.7906, 0.5797, 0.5348], ["O", 0.7577, 0.7229, 0.6835], ["O", 0.1322, 0.7859, 0.6803], ["O", 0.2748, 0.218, 0.484], ["O", 0.3421, 0.434, 0.5366], ["Si", 0.0749, 0.3141, 0.66], ["Si", 0.2755, 0.6544, 0.6321], ["Ta", 0.8271, 0.7829, 0.7759], ["O", 0.4529, 0.7571, 0.9487], ["O", 0.9658, 0.8451, 0.7454], ["O", 0.3522, 0.5747, 0.6007], ["O", 0.7413, 0.3507, 0.5508], ["Ta", 0.0452, 0.7829, 0.4884], ["O", 0.1203, 0.1003, 0.905], ["O", 0.2696, 0.7995, 0.8779], ["O", 0.2306, 0.9362, 0.7207], ["Si", 0.1395, 0.2091, 0.935], ["O", 0.5571, 0.1067, 0.8879], ["Si", 0.0471, 0.5778, 0.7828], ["O", 0.922, 0.5802, 0.6427], ["O", 0.5105, 0.7571, 0.7017], ["Si", 0.7488, 0.2399, 0.7988], ["O", 0.543, 0.517, 0.5606], ["O", 0.3458, 0.0154, 0.8845], ["Ta", 0.0346, 0.2557, 0.8141], ["O", 0.1941, 0.3117, 0.6866], ["O", 0.5918, 0.5403, 0.6839], ["O", 0.3217, 0.6196, 0.6771], ["O", 0.4762, 0.6165, 0.7658], ["O", 0.7396, 0.4265, 0.627], ["O", 0.2012, 0.2409, 0.8071], ["O", 0.4077, 0.2398, 0.6698], ["O", 0.9316, 0.7395, 0.9456], ["O", 0.1137, 0.6374, 0.7442], ["O", 0.621, 0.9585, 0.8223], ["Si", 0.3265, 0.3004, 0.7047], ["O", 0.9803, 0.5611, 0.8876], ["Si", 0.1549, 0.1295, 0.6041], ["O", 0.3534, 0.4257, 0.9745], ["O", 0.9643, 0.7439, 0.5377], ["O", 0.1407, 0.6379, 0.6176], ["Ta", 0.1967, 0.0649, 0.5092], ["O", 0.1653, 0.7076, 0.4606], ["Si", 0.4088, 0.2294, 0.6219], ["O", 0.9997, 0.2225, 0.7585], ["O", 0.9954, 0.5297, 0.5672], ["O", 0.3387, 0.0258, 0.5312], ["O", 0.5121, 0.9224, 0.5839], ["O", 0.4579, 0.558, 0.9112], ["Si", 0.9291, 0.6043, 0.5326], ["O", 0.3064, 0.7919, 0.6266], ["O", 0.4587, 0.3616, 0.8695], ["O", 0.4118, 0.1276, 0.8121], ["O", 0.1312, 0.9122, 0.5094], ["O", 0.1941, 0.7956, 0.7923], ["Ta", 0.5144, 0.0286, 0.5386], ["O", 0.8357, 0.5009, 0.9586], ["O", 0.979, 0.5959, 0.485], ["Si", 0.7521, 0.9933, 0.8347], ["Si", 0.4169, 0.473, 0.5774], ["O", 0.8626, 0.3218, 0.8105], ["Si", 0.2559, 0.857, 0.8324], ["O", 0.251, 0.2825, 0.9187], ["O", 0.3815, 0.4137, 0.4472], ["O", 0.6998, 0.568, 0.8922], ["Si", 0.5241, 0.3646, 0.8257], ["O", 0.4133, 0.3484, 0.795], ["O", 0.0609, 0.2014, 0.6299], ["Ta", 0.8586, 0.8894, 0.9176], ["Ta", 0.6486, 0.836, 0.6952], ["O", 0.167, 0.9704, 0.8363], ["Ta", 0.766, 0.5546, 0.6648], ["Si", 0.5083, 0.9909, 0.6279], ["Ta", 0.7003, 0.5107, 0.5779], ["O", 0.7276, 0.194, 0.4718], ["O", 0.6346, 0.6404, 0.9711], ["O", 0.024, 0.2873, 0.9468], ["Si", 0.5756, 0.618, 0.8023], ["O", 0.6662, 0.097, 0.5462], ["O", 0.0127, 0.4445, 0.7693], ["Ta", 0.2406, 0.9066, 0.6634], ["O", 0.1377, 0.6132, 0.9769], ["Si", 0.3353, 0.2286, 0.7904], ["Ta", 0.1248, 0.8071, 0.7395], ["Ta", 0.4551, 0.5796, 0.7103], ["Ta", 0.3615, 0.4138, 0.9131], ["Ta", 0.6605, 0.2476, 0.5188], ["O", 0.8763, 0.3785, 0.4537], ["O", 0.4452, 0.354, 0.6022], ["O", 0.1191, 0.1228, 0.5552], ["O", 0.6921, 0.6832, 0.7834], ["O", 0.1216, 0.5702, 0.8245], ["O", 0.3866, 0.4264, 0.7149], ["O", 0.9987, 0.1155, 0.8406], ["O", 0.6067, 0.6144, 0.4476], ["O", 0.2825, 0.193, 0.6027], ["O", 0.8487, 0.9633, 0.966], ["O", 0.8189, 0.487, 0.7146], ["O", 0.9522, 0.8719, 0.4542], ["O", 0.7853, 0.1054, 0.8074], ["O", 0.8364, 0.8812, 0.8197], ["Si", 0.0337, 0.546, 0.6151], ["O", 0.2419, 0.9086, 0.9599], ["O", 0.1532, 0.1473, 0.9812], ["O", 0.0002, 0.914, 0.8882], ["O", 0.4516, 0.0147, 0.9526], ["O", 0.5642, 0.3699, 0.491], ["O", 0.4837, 0.1991, 0.5246], ["O", 0.9577, 0.3199, 0.6871], ["O", 0.7808, 1.0, 0.8827], ["O", 0.1204, 0.0914, 0.4537], ["O", 0.5393, 0.678, 0.8445], ["O", 0.724, 0.8879, 0.7418], ["O", 0.3946, 0.9812, 0.6565], ["Ta", 0.5644, 0.6866, 0.9021], ["O", 0.386, 0.8918, 0.8167], ["O", 0.4776, 0.2577, 0.944], ["Si", 0.5349, 0.1221, 0.9363], ["O", 0.7461, 0.767, 0.9065], ["O", 0.7499, 0.2689, 0.7495], ["Ta", 0.4749, 0.0085, 0.8469], ["O", 0.2271, 0.4972, 0.8913], ["O", 0.9269, 0.6551, 0.7902], ["O", 0.6238, 0.9537, 0.6543], ["O", 0.0879, 0.4218, 0.6288], ["O", 0.3249, 0.2095, 0.7417], ["O", 0.6525, 0.1242, 0.9644], ["Ta", 0.8961, 0.3496, 0.7399], ["Si", 0.1001, 0.5006, 0.8674], ["O", 0.7029, 0.6383, 0.6124], ["O", 0.0603, 0.3675, 0.8564], ["O", 0.5412, 0.9703, 0.4875], ["Si", 0.075, 0.0218, 0.8681], ["O", 0.6245, 0.2635, 0.8206], ["O", 0.5045, 0.1276, 0.609], ["Ta", 0.844, 0.606, 0.9168], ["Ta", 0.3613, 0.8878, 0.9214], ["Ta", 0.4013, 0.3359, 0.4958], ["O", 0.1594, 0.0009, 0.6251], ["O", 0.5153, 0.8546, 0.8886], ["O", 0.3378, 0.8914, 0.4491]]}, "structure_after_r2scan": {"lattice_angstrom": [[11.336, 0.0, 0.0], [0.0, 11.336, 0.0], [0.0, 0.0, 32.935]], "sites_fractional": [["Ga", 0.0131, 0.0004, 0.4254], ["Ga", 0.2237, 0.2136, 0.4303], ["Ga", 0.9692, 0.5003, 0.4399], ["Ga", 0.2615, 0.7846, 0.4265], ["Ga", 0.4733, 0.9685, 0.4347], ["Ga", 0.7857, 0.2804, 0.4305], ["Ga", 0.5083, 0.5132, 0.4274], ["Ga", 0.7029, 0.7083, 0.4203], ["As", 0.1217, 0.3805, 0.3962], ["As", 0.3815, 0.1244, 0.3896], ["As", 0.129, 0.8817, 0.3802], ["As", 0.3735, 0.6355, 0.388], ["As", 0.6293, 0.3737, 0.3888], ["As", 0.8777, 0.1273, 0.3889], ["As", 0.6163, 0.8765, 0.388], ["As", 0.8768, 0.6274, 0.3884], ["Ga", 0.0043, 0.2545, 0.3462], ["Ga", 0.2585, 0.0076, 0.3422], ["Ga", 0.0001, 0.7507, 0.343], ["Ga", 0.2483, 0.4998, 0.3472], ["Ga", 0.5033, 0.2524, 0.3449], ["Ga", 0.7511, 0.0025, 0.3451], ["Ga", 0.4979, 0.7498, 0.3428], ["Ga", 0.7504, 0.4984, 0.3444], ["As", 0.125, 0.125, 0.3012], ["As", 0.375, 0.375, 0.3012], ["As", 0.125, 0.625, 0.3012], ["As", 0.375, 0.875, 0.3012], ["As", 0.625, 0.125, 0.3012], ["As", 0.875, 0.375, 0.3012], ["As", 0.625, 0.625, 0.3012], ["As", 0.875, 0.875, 0.3012], ["Ga", 0.0, 0.0, 0.2582], ["Ga", 0.25, 0.25, 0.2582], ["Ga", 0.0, 0.5, 0.2582], ["Ga", 0.25, 0.75, 0.2582], ["Ga", 0.5, 0.0, 0.2582], ["Ga", 0.75, 0.25, 0.2582], ["Ga", 0.5, 0.5, 0.2582], ["Ga", 0.75, 0.75, 0.2582], ["As", 0.125, 0.375, 0.2151], ["As", 0.375, 0.125, 0.2151], ["As", 0.125, 0.875, 0.2151], ["As", 0.375, 0.625, 0.2151], ["As", 0.625, 0.375, 0.2151], ["As", 0.875, 0.125, 0.2151], ["As", 0.625, 0.875, 0.2151], ["As", 0.875, 0.625, 0.2151], ["Ga", 0.0, 0.25, 0.1721], ["Ga", 0.25, 0.0, 0.1721], ["Ga", 0.0, 0.75, 0.1721], ["Ga", 0.25, 0.5, 0.1721], ["Ga", 0.5, 0.25, 0.1721], ["Ga", 0.75, 0.0, 0.1721], ["Ga", 0.5, 0.75, 0.1721], ["Ga", 0.75, 0.5, 0.1721], ["As", 0.125, 0.125, 0.1291], ["As", 0.375, 0.375, 0.1291], ["As", 0.125, 0.625, 0.1291], ["As", 0.375, 0.875, 0.1291], ["As", 0.625, 0.125, 0.1291], ["As", 0.875, 0.375, 0.1291], ["As", 0.625, 0.625, 0.1291], ["As", 0.875, 0.875, 0.1291], ["Ga", 0.9964, 0.9987, 0.0849], ["Ga", 0.2518, 0.2466, 0.0859], ["Ga", 0.9986, 0.4995, 0.0864], ["Ga", 0.2468, 0.7546, 0.0852], ["Ga", 0.5015, 0.0003, 0.0842], ["Ga", 0.7477, 0.2534, 0.0844], ["Ga", 0.5005, 0.4992, 0.0862], ["Ga", 0.7501, 0.7558, 0.085], ["As", 0.128, 0.3762, 0.0447], ["As", 0.3755, 0.1256, 0.0409], ["As", 0.1116, 0.8664, 0.0412], ["As", 0.3789, 0.6281, 0.045], ["As", 0.6166, 0.3753, 0.0392], ["As", 0.8754, 0.1313, 0.0412], ["As", 0.6251, 0.8766, 0.0392], ["As", 0.8777, 0.6282, 0.0445], ["Ga", 0.0235, 0.2392, 0.001], ["Ga", 0.2383, 0.9986, 0.0027], ["Ga", 0.03, 0.7017, 0.9952], ["Ga", 0.2486, 0.5094, 0.0031], ["Ga", 0.4579, 0.2858, 0.9967], ["Ga", 0.7366, 0.0228, 0.9984], ["Ga", 0.524, 0.7186, 1.0], ["Ga", 0.7332, 0.5232, 0.0033], ["O", 0.6103, 0.4534, 0.814], ["O", 0.8028, 0.5951, 0.5528], ["O", 0.8071, 0.6616, 0.7035], ["O", 0.1285, 0.7593, 0.676], ["O", 0.3011, 0.2017, 0.4832], ["O", 0.3614, 0.4099, 0.5457], ["Si", 0.0872, 0.2602, 0.6553], ["Si", 0.2787, 0.5921, 0.6426], ["Ta", 0.8353, 0.7357, 0.7636], ["O", 0.4579, 0.7361, 0.9493], ["O", 0.9879, 0.8056, 0.7438], ["O", 0.3565, 0.4886, 0.6217], ["O", 0.7454, 0.3649, 0.559], ["Ta", 0.0439, 0.7771, 0.4903], ["O", 0.1342, 0.0712, 0.9089], ["O", 0.274, 0.7773, 0.879], ["O", 0.2709, 0.8691, 0.7156], ["Si", 0.1455, 0.1878, 0.9361], ["O", 0.564, 0.0846, 0.8871], ["Si", 0.0539, 0.5324, 0.7803], ["O", 0.9086, 0.5321, 0.6377], ["O", 0.5333, 0.7073, 0.6977], ["Si", 0.7636, 0.1997, 0.7975], ["O", 0.5496, 0.5151, 0.5776], ["O", 0.3546, 0.9935, 0.8838], ["Ta", 0.0555, 0.2277, 0.8174], ["O", 0.2096, 0.2917, 0.6787], ["O", 0.6207, 0.4952, 0.7029], ["O", 0.3253, 0.6024, 0.6893], ["O", 0.4743, 0.5885, 0.7714], ["O", 0.7202, 0.4057, 0.636], ["O", 0.2224, 0.216, 0.8128], ["O", 0.4229, 0.201, 0.6716], ["O", 0.9328, 0.7188, 0.9475], ["O", 0.1304, 0.5939, 0.7439], ["O", 0.6239, 0.9254, 0.8192], ["Si", 0.3348, 0.2717, 0.702], ["O", 0.9898, 0.5368, 0.8903], ["Si", 0.19, 0.0829, 0.5994], ["O", 0.3577, 0.4096, 0.974], ["O", 0.9812, 0.7426, 0.5434], ["O", 0.1431, 0.5629, 0.6341], ["Ta", 0.2329, 0.0322, 0.5032], ["O", 0.159, 0.7009, 0.4596], ["Si", 0.4379, 0.1859, 0.6237], ["O", 0.0315, 0.1683, 0.7626], ["O", 0.019, 0.5197, 0.5671], ["O", 0.3719, 0.0086, 0.5312], ["O", 0.5469, 0.8925, 0.5753], ["O", 0.4664, 0.5328, 0.9123], ["Si", 0.939, 0.6055, 0.5394], ["O", 0.309, 0.7191, 0.6233], ["O", 0.4678, 0.3357, 0.8681], ["O", 0.4258, 0.0978, 0.8086], ["O", 0.1513, 0.8893, 0.5098], ["O", 0.1992, 0.7694, 0.7923], ["Ta", 0.5441, 0.0142, 0.5349], ["O", 0.8446, 0.4841, 0.9635], ["O", 0.9694, 0.5972, 0.4898], ["Si", 0.7602, 0.9453, 0.8282], ["Si", 0.4366, 0.4318, 0.5875], ["O", 0.8797, 0.2803, 0.8081], ["Si", 0.2593, 0.8312, 0.8327], ["O", 0.256, 0.2614, 0.9193], ["O", 0.3929, 0.4195, 0.4546], ["O", 0.7049, 0.5385, 0.8968], ["Si", 0.5391, 0.3346, 0.8252], ["O", 0.4325, 0.3181, 0.7927], ["O", 0.0941, 0.1411, 0.6289], ["Ta", 0.8623, 0.864, 0.9179], ["Ta", 0.676, 0.7669, 0.6829], ["O", 0.1705, 0.9445, 0.8377], ["Ta", 0.78, 0.5066, 0.6791], ["Si", 0.5375, 0.9399, 0.6225], ["Ta", 0.7098, 0.5111, 0.5922], ["O", 0.7418, 0.2042, 0.4773], ["O", 0.6382, 0.6265, 0.9742], ["O", 0.028, 0.2654, 0.9459], ["Si", 0.5859, 0.5907, 0.8047], ["O", 0.6879, 0.0955, 0.5482], ["O", 0.0408, 0.3906, 0.771], ["Ta", 0.2621, 0.8479, 0.6578], ["O", 0.142, 0.602, 0.9782], ["Si", 0.3483, 0.2022, 0.7895], ["Ta", 0.1443, 0.7615, 0.7368], ["Ta", 0.4686, 0.5484, 0.7168], ["Ta", 0.37, 0.389, 0.912], ["Ta", 0.6767, 0.2518, 0.525], ["O", 0.878, 0.3842, 0.4563], ["O", 0.4867, 0.3057, 0.6026], ["O", 0.1569, 0.089, 0.551], ["O", 0.696, 0.6517, 0.7818], ["O", 0.1185, 0.5427, 0.8241], ["O", 0.3979, 0.396, 0.7129], ["O", 0.0084, 0.0953, 0.8464], ["O", 0.6111, 0.618, 0.4505], ["O", 0.3132, 0.1549, 0.6028], ["O", 0.8429, 0.9493, 0.9637], ["O", 0.8645, 0.4315, 0.7187], ["O", 0.954, 0.8795, 0.4597], ["O", 0.7975, 0.0655, 0.8062], ["O", 0.837, 0.8372, 0.8087], ["Si", 0.0309, 0.4956, 0.6159], ["O", 0.255, 0.8904, 0.9623], ["O", 0.1596, 0.1349, 0.9836], ["O", 0.0089, 0.8895, 0.8917], ["O", 0.4595, 0.9966, 0.9523], ["O", 0.5757, 0.3722, 0.4989], ["O", 0.506, 0.1873, 0.5244], ["O", 0.9805, 0.2474, 0.6873], ["O", 0.7868, 0.9518, 0.8766], ["O", 0.1299, 0.0878, 0.455], ["O", 0.5529, 0.6533, 0.8466], ["O", 0.7289, 0.8442, 0.7293], ["O", 0.4236, 0.9098, 0.6488], ["Ta", 0.5723, 0.6629, 0.9042], ["O", 0.3904, 0.8652, 0.8178], ["O", 0.4799, 0.2414, 0.9429], ["Si", 0.5395, 0.1052, 0.9352], ["O", 0.7503, 0.737, 0.9084], ["O", 0.7728, 0.2177, 0.7476], ["Ta", 0.4843, 0.9817, 0.8459], ["O", 0.2351, 0.4752, 0.8906], ["O", 0.928, 0.6025, 0.7809], ["O", 0.6544, 0.8948, 0.6461], ["O", 0.0561, 0.3577, 0.6216], ["O", 0.3171, 0.1909, 0.7415], ["O", 0.6537, 0.1165, 0.965], ["Ta", 0.9271, 0.2823, 0.7405], ["Si", 0.1059, 0.4775, 0.8681], ["O", 0.6987, 0.6352, 0.6358], ["O", 0.0675, 0.3425, 0.8591], ["O", 0.5649, 0.9653, 0.4824], ["Si", 0.0844, 0.9961, 0.8715], ["O", 0.6415, 0.2348, 0.8191], ["O", 0.5328, 0.0833, 0.613], ["Ta", 0.8509, 0.58, 0.9191], ["Ta", 0.3676, 0.8677, 0.9213], ["Ta", 0.4157, 0.3269, 0.4999], ["O", 0.2002, 0.9508, 0.6175], ["O", 0.5225, 0.8326, 0.8895], ["O", 0.3277, 0.916, 0.4551]]}, "definitions": "The barrier for holes is the channel's valence edge less the insulator's, and that for electrons is the insulator's conduction edge less the channel's. By our own rule, the glass's valence edge passes over one filled level for every 20 anions, which in oxides usually puts it 0.2 to 0.7 eV under the highest, and with nitrogen can put it further. Its conduction edge passes over up to as many empty levels that are spread over fewer than ten atoms.", "run_times": ["r²SCAN and HSE06 on the channel's crystal in our DFT code (8 atoms): 46 s on 16 vCPUs (Intel Xeon).", "melt, quench and vibrations of the glass with PET-MAD, 6 runs (104 atoms): 1,718 to 2,191 s each on 4 vCPUs (AMD EPYC).", "r²SCAN relaxation of the glass in our DFT code, 6 runs (104 atoms): 182 to 539 s each on 16 vCPUs (AMD EPYC, Intel Xeon).", "levels of the glass in our DFT code, once with HSE06 and twice with dielectric-dependent PBE0, 6 runs (104 atoms): 229 to 577 s each on 16 vCPUs (AMD EPYC, Intel Xeon).", "melt and quench of the insulator on the channel with PET-MAD, 10 runs (230 atoms): 850 to 1,255 s each on 16 vCPUs (AMD EPYC, Intel Xeon).", "r²SCAN relaxation of the stack in our DFT code, 10 runs (230 atoms): 237 to 478 s each on 16 vCPUs (AMD EPYC, Intel Xeon)."]}